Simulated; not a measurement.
{"material": "amorphous SiO₂/largely crystalline HfO₂ with an oxide layer of 50% Sc and 50% Sr", "family": "dipole layers between amorphous silica and largely crystalline hafnia", "design": {"dopant": "Sr", "codopant": "Sc", "share": 50}, "added_cations_1e14_per_cm2": {"Sc": 3.63, "Sr": 3.63}, "method": "Learned potentials made this structure. NEP89 quenched the two films, and PET-MAD relaxed them, and then, with every mass set to 25 u, melted the middle of the stack at 5000 K, held it at 3200 K for 4.5 ps, cooled it to 1400 K in 9 ps and then to 100 K, and relaxed it. r²SCAN at 500 eV (PAW, Γ point, dipole correction) then relaxed it for up to 12 steps, towards 0.12 eV/Å. Atoms tagged 0 stayed where the potentials put them, and those tagged 2 moved as one body. The undoped stacks' and crystalline oxides' values were calculated beforehand in the DFT code, with the same PAW files. A threshold shift is the vacuum step of a blank, which is the same stack with a layer of HfO₂, less this stack's.", "check_against_measurements": "This method missed its check: for six elements, differences between mean shifts were 0.32 V off, where 0.25 was allowed and predicting no change gives 0.44. That supports a large change's direction, and not its size. The other quantities are unchecked. Measured with Sc alone, in other stacks: −0.05 V for a whole film of its oxide, with fixed charge taken out (Adachi et al., ECS Transactions 11(4), 157, 2007). Measured with Sr alone, in other stacks: the most negative of five caps of unknown dose (Kirsch et al., Applied Physics Letters, 2008), whose shifts were 0.25 to 0.6 V in size (Sivasubramani et al., VLSI Symposium 2007).", "limits": "There is no silicon channel, gate metal or fixed charge, and the layer was put at the interface by hand. The potentials have no explicit long-range electrostatics. PET-MAD's energies favour large dipoles more than r²SCAN's do, so it probably exaggerates differences between layers. The slab's free faces can set its gap. The melt's height is fixed by an assumed volume for each oxide, which the added thickness mostly repeats.", "note": "This is one small glass. Its step scatters from glass to glass by 0.6 to 1.2 V, depending on the layer, so only the mean of many is a prediction. A state's shares are as the DFT code divides it among the atoms, and another division would give other shares.", "zero_of_the_shifts": "The blank only adds HfO₂ to HfO₂, which should shift nothing, yet its vacuum step lies 0.26 ± 0.05 V from that of the stack with no layer, for an unknown cause. So the zero of these shifts is unsure by about that much, and those from the blank were mostly more negative than the measured ones.", "threshold_shift_of_all_cells_V": {"mean": -0.715, "standard_error": 0.079, "cells": 128, "mean_from_the_stack_with_no_layer": -0.45}, "r2SCAN": {"vacuum_step_hafnia_less_silica_eV": -1.658, "slab_gap_eV": 3.738, "highest_filled_state_shares": {"Si": 0.05, "O": 0.94, "Hf": 0.0, "Sc": 0.0, "Sr": 0.01}, "lowest_empty_state_shares": {"Si": 0.0, "O": 0.4, "Hf": 0.6, "Sc": 0.0, "Sr": 0.0}, "threshold_shift_V": -0.363, "largest_force_left_eV_per_angstrom": 0.605, "dopants": {"Sc": {"effective_coordination_number": 4.67, "oxygen_bond_angstrom": 2.066, "share_of_its_oxygens_on_Si": 0.55, "share_of_its_oxygens_on_Hf": 0.5}, "Sr": {"effective_coordination_number": 5.71, "oxygen_bond_angstrom": 2.594, "share_of_its_oxygens_on_Si": 0.58, "share_of_its_oxygens_on_Hf": 0.5}}, "Si_O_Si_bridges": 41, "oxygens_on_one_Si": 15, "O_O_bonds": 0}, "structure_from_the_learned_potentials": {"cell_angstrom": [10.5, 10.5, 29.0], "elements": "Si O O Si O O Si O O O O O O O O O O O Si Si O Si O O O O Si Si O O Si O O Si Si O Si O Si Si O O O O Si Si O O O O O O O Si Si O O O Si Si Si O O Si O O O Si O O O Si O Hf Hf O Hf O O O Hf O O Hf O O O O O O Hf Hf Hf O O O O Hf O Hf Hf O O Hf Hf O O Hf O Hf Hf O Hf O Hf O Hf O O O O O Hf O O Hf O O O Hf O O O O O O O O O O O Hf O Hf O O Sc Sr O Sr Sr Sc O O Sr O Sc O Sc O O O", "tags": "110110010111001001101111011001000100010100000111100100100011011010001010111222122112212221121211222211121221122221121111221122121121211221221112111111111111111111", "positions_angstrom": [[0.743, 8.338, 12.149], [3.167, 6.583, 10.025], [6.627, 9.704, 5.552], [9.45, 1.352, 10.811], [9.173, 8.787, 10.019], [6.718, 4.893, 7.746], [4.509, 2.993, 8.459], [5.856, 2.937, 9.346], [7.6, 8.615, 7.844], [9.864, 0.597, 12.224], [7.786, 4.468, 10.31], [6.685, 9.181, 10.406], [5.556, 5.339, 5.409], [1.045, 4.351, 6.07], [3.281, 0.892, 12.605], [8.348, 3.036, 8.409], [1.243, 9.675, 5.683], [7.585, 6.794, 9.862], [2.847, 2.412, 12.274], [0.204, 8.68, 6.459], [0.943, 6.799, 11.727], [6.609, 8.817, 12.013], [1.897, 8.835, 13.133], [2.139, 6.889, 16.375], [4.457, 6.346, 7.528], [7.912, 1.514, 10.74], [2.248, 5.949, 11.24], [7.862, 9.688, 6.629], [9.864, 2.401, 6.372], [1.406, 4.694, 10.619], [4.021, 10.445, 8.569], [7.293, 3.114, 5.961], [2.915, 6.08, 5.436], [1.18, 3.203, 10.021], [3.371, 5.82, 8.591], [4.822, 3.277, 6.88], [7.117, 3.914, 8.99], [10.264, 0.608, 9.579], [1.555, 5.878, 6.325], [7.541, 5.832, 11.253], [3.652, 4.265, 9.008], [3.831, 10.454, 5.448], [1.917, 5.953, 7.906], [3.85, 1.557, 8.658], [6.113, 4.17, 6.407], [9.082, 10.075, 13.218], [4.077, 9.984, 10.078], [1.676, 3.175, 13.063], [5.107, 9.011, 12.503], [1.891, 1.73, 6.301], [5.171, 9.845, 7.587], [2.357, 2.31, 10.671], [8.015, 0.734, 7.117], [0.844, 2.901, 6.806], [0.74, 6.085, 16.128], [9.223, 9.119, 5.951], [2.683, 10.059, 7.733], [0.941, 3.118, 8.419], [0.017, 9.51, 9.536], [7.722, 8.331, 9.455], [2.395, 0.167, 6.246], [4.318, 3.17, 12.38], [7.475, 9.969, 12.85], [8.362, 2.306, 6.938], [1.097, 9.158, 10.732], [4.749, 7.971, 5.529], [0.517, 7.113, 6.068], [4.431, 6.442, 5.914], [9.776, 8.577, 12.838], [0.293, 8.938, 8.066], [10.285, 2.81, 10.863], [5.069, 9.499, 5.988], [7.306, 0.834, 19.384], [8.761, 2.106, 19.065], [1.362, 1.954, 19.422], [3.572, 9.098, 21.772], [4.689, 7.35, 22.061], [6.054, 0.347, 23.533], [7.757, 6.107, 18.736], [3.57, 5.603, 21.772], [4.687, 0.348, 22.058], [10.193, 8.913, 17.625], [8.591, 1.855, 17.121], [7.353, 9.092, 23.161], [3.572, 2.101, 21.77], [2.666, 0.462, 16.167], [8.822, 5.596, 21.773], [6.098, 2.093, 21.575], [8.497, 0.342, 23.583], [7.225, 3.469, 19.171], [4.884, 4.958, 13.174], [2.104, 9.097, 23.165], [3.604, 0.304, 17.782], [3.248, 3.85, 23.585], [5.154, 5.685, 17.661], [8.122, 4.411, 16.241], [8.497, 3.841, 23.582], [4.687, 3.851, 22.058], [8.502, 7.344, 23.589], [7.349, 2.092, 23.159], [0.588, 9.069, 19.387], [0.423, 2.484, 17.803], [4.415, 8.901, 17.939], [2.102, 2.099, 23.16], [6.459, 5.411, 16.049], [0.806, 3.849, 23.534], [8.824, 9.092, 21.772], [8.715, 7.449, 17.704], [5.362, 1.331, 17.447], [9.941, 7.344, 22.064], [9.937, 3.844, 22.059], [0.853, 9.087, 21.581], [7.352, 5.593, 23.161], [10.363, 6.05, 17.568], [5.839, 9.074, 19.412], [3.253, 7.351, 23.591], [6.126, 5.366, 19.456], [9.962, 7.361, 19.932], [1.924, 7.561, 19.262], [4.779, 0.264, 19.941], [6.1, 9.09, 21.577], [6.06, 7.344, 23.535], [5.649, 2.076, 19.326], [4.844, 3.856, 19.994], [6.056, 3.847, 23.533], [2.101, 5.599, 23.164], [7.382, 8.874, 18.248], [0.848, 2.092, 21.577], [10.121, 0.59, 19.888], [9.679, 3.25, 16.112], [6.1, 5.594, 21.576], [1.975, 0.007, 19.052], [0.85, 5.593, 21.579], [2.386, 5.111, 18.561], [10.277, 3.775, 19.928], [3.248, 0.35, 23.583], [8.821, 2.092, 21.769], [7.408, 7.448, 12.278], [0.81, 7.344, 23.54], [0.806, 0.349, 23.534], [6.596, 5.862, 14.132], [0.744, 5.676, 19.417], [5.082, 7.233, 19.904], [9.938, 0.343, 22.059], [8.807, 5.452, 12.38], [3.206, 2.194, 18.7], [3.33, 9.602, 11.902], [3.03, 3.536, 16.615], [6.0, 5.434, 11.651], [5.746, 1.293, 11.309], [1.036, 9.337, 15.468], [8.452, 6.768, 13.972], [7.681, 7.198, 15.999], [3.19, 5.78, 12.524], [7.334, 0.039, 16.424], [4.848, 4.426, 15.175], [10.3, 3.881, 12.755], [10.284, 6.808, 15.031], [3.379, 6.891, 18.063], [9.528, 2.951, 14.203], [0.87, 4.491, 15.799], [9.252, 10.262, 14.778]]}, "structure_after_r2SCAN": {"cell_angstrom": [10.5, 10.5, 29.0], "elements": "Si O O Si O O Si O O O O O O O O O O O Si Si O Si O O O O Si Si O O Si O O Si Si O Si O Si Si O O O O Si Si O O O O O O O Si Si O O O Si Si Si O O Si O O O Si O O O Si O Hf Hf O Hf O O O Hf O O Hf O O O O O O Hf Hf Hf O O O O Hf O Hf Hf O O Hf Hf O O Hf O Hf Hf O Hf O Hf O Hf O O O O O Hf O O Hf O O O Hf O O O O O O O O O O O Hf O Hf O O Sc Sr O Sr Sr Sc O O Sr O Sc O Sc O O O", "tags": "110110010111001001101111011001000100010100000111100100100011011010001010111222122112212221121211222211121221122221121111221122121121211221221112111111111111111111", "positions_angstrom": [[0.645, 8.42, 12.009], [3.126, 6.598, 10.011], [6.627, 9.704, 5.552], [9.345, 1.445, 10.699], [9.12, 8.936, 9.994], [6.718, 4.893, 7.746], [4.509, 2.993, 8.459], [5.851, 2.949, 9.336], [7.6, 8.615, 7.844], [9.74, 0.715, 12.114], [7.759, 4.45, 10.319], [6.573, 9.054, 10.333], [5.556, 5.339, 5.409], [1.045, 4.351, 6.07], [3.316, 0.882, 12.592], [8.348, 3.036, 8.409], [1.243, 9.675, 5.683], [7.72, 6.777, 9.864], [2.781, 2.355, 12.196], [0.204, 8.68, 6.459], [0.75, 6.902, 11.468], [6.507, 8.772, 11.947], [1.834, 8.751, 13.027], [1.605, 6.808, 16.084], [4.457, 6.346, 7.528], [7.808, 1.484, 10.55], [2.083, 6.021, 11.149], [7.862, 9.688, 6.629], [9.864, 2.401, 6.372], [1.36, 4.683, 10.605], [4.021, 10.445, 8.569], [7.293, 3.114, 5.961], [2.915, 6.08, 5.436], [1.061, 3.207, 10.02], [3.371, 5.82, 8.591], [4.822, 3.277, 6.88], [7.117, 3.914, 8.99], [10.221, 0.723, 9.481], [1.555, 5.878, 6.325], [7.51, 5.808, 11.234], [3.652, 4.265, 9.008], [3.831, 10.454, 5.448], [1.917, 5.953, 7.906], [3.85, 1.557, 8.658], [6.113, 4.17, 6.407], [8.931, 10.18, 13.06], [4.067, 9.988, 10.076], [1.662, 3.047, 13.148], [5.024, 8.939, 12.488], [1.891, 1.73, 6.301], [5.171, 9.845, 7.587], [2.161, 2.222, 10.664], [8.015, 0.734, 7.117], [0.844, 2.901, 6.806], [0.201, 6.081, 15.755], [9.223, 9.119, 5.951], [2.683, 10.059, 7.733], [0.941, 3.118, 8.419], [-0.027, 9.625, 9.477], [7.725, 8.32, 9.443], [2.395, 0.167, 6.246], [4.18, 3.21, 12.142], [7.343, 10.014, 12.66], [8.362, 2.306, 6.938], [1.071, 9.306, 10.661], [4.749, 7.971, 5.529], [0.517, 7.113, 6.068], [4.431, 6.442, 5.914], [9.741, 8.767, 12.723], [0.293, 8.938, 8.066], [10.152, 2.909, 10.848], [5.069, 9.499, 5.988], [6.556, 0.762, 19.037], [7.967, 2.078, 18.854], [0.742, 1.995, 18.895], [2.834, 9.074, 21.366], [3.951, 7.326, 21.655], [5.316, 0.323, 23.127], [6.963, 5.782, 17.909], [2.832, 5.579, 21.366], [3.949, 0.325, 21.652], [9.542, 8.891, 17.276], [7.971, 2.045, 16.88], [6.615, 9.068, 22.755], [2.834, 2.077, 21.364], [2.097, 0.61, 15.721], [8.084, 5.572, 21.366], [5.36, 2.069, 21.168], [7.759, 0.319, 23.177], [6.453, 3.423, 18.888], [4.64, 5.038, 12.989], [1.366, 9.073, 22.759], [3.002, 0.25, 17.323], [2.51, 3.826, 23.178], [4.421, 5.652, 17.327], [7.717, 4.717, 15.379], [7.759, 3.817, 23.176], [3.949, 3.827, 21.652], [7.764, 7.32, 23.183], [6.611, 2.068, 22.753], [-0.046, 9.075, 19.0], [0.069, 2.582, 17.197], [3.736, 8.834, 17.549], [1.364, 2.075, 22.754], [5.895, 5.483, 15.865], [0.068, 3.825, 23.128], [8.086, 9.068, 21.366], [8.124, 7.385, 17.502], [4.786, 1.184, 17.067], [9.203, 7.32, 21.658], [9.199, 3.82, 21.653], [0.115, 9.064, 21.175], [6.614, 5.569, 22.755], [9.78, 5.893, 17.154], [5.127, 9.06, 19.039], [2.515, 7.327, 23.185], [5.408, 5.313, 19.071], [9.205, 7.313, 19.514], [1.208, 7.516, 18.906], [4.028, 0.23, 19.557], [5.362, 9.066, 21.171], [5.322, 7.32, 23.129], [4.845, 2.049, 18.916], [4.098, 3.866, 19.597], [5.318, 3.823, 23.127], [1.363, 5.575, 22.758], [6.784, 8.734, 18.12], [0.11, 2.069, 21.17], [9.44, 0.588, 19.461], [9.109, 3.323, 15.814], [5.362, 5.57, 21.17], [1.271, 0.012, 18.505], [0.112, 5.569, 21.173], [1.748, 5.024, 18.325], [9.566, 3.697, 19.479], [2.51, 0.326, 23.177], [8.083, 2.068, 21.363], [7.353, 7.434, 12.25], [0.072, 7.32, 23.134], [0.068, 0.325, 23.128], [5.788, 6.35, 14.105], [0.107, 5.616, 19.033], [4.382, 7.205, 19.523], [9.2, 0.319, 21.653], [8.638, 5.352, 12.449], [2.66, 2.131, 18.271], [3.275, 9.585, 11.87], [2.397, 3.111, 15.694], [5.935, 5.45, 11.591], [5.702, 1.305, 11.303], [0.593, 9.238, 15.181], [7.98, 6.584, 14.021], [7.234, 7.434, 15.775], [2.906, 5.85, 12.512], [7.064, -0.113, 16.158], [4.631, 4.207, 14.91], [10.227, 3.91, 12.892], [9.819, 6.979, 14.779], [2.748, 6.798, 17.76], [9.267, 2.736, 13.989], [0.282, 4.571, 15.11], [8.998, 10.399, 14.627]]}, "run_times": ["melt and quench of 2 cells with the learned potential PET-MAD, 64 runs (162 atoms): 1,805 to 4,701 s each on 4 vCPUs (AMD EPYC, Intel Xeon).", "r²SCAN relaxation, 128 runs (162 atoms): 118 to 1,779 s each on 16 vCPUs (AMD EPYC, Intel Xeon).", "HSE06 single point, 4 runs (162 atoms): 430 to 992 s each on 16 vCPUs (AMD EPYC, Intel Xeon)."]}